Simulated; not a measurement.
{"formula": "Na7O2At3", "space_group": "I4/mmm", "property": "electric field gradients and quadrupole couplings", "method": {"name": "r²SCAN", "program": "dft", "known_error": "In our tests on 74 crystals, 83 quadrupole couplings of various elements lay typically 10% from the measured ones, and within 25% four times in five, though small ones can be far off."}, "notes": ["The gradients are for atoms at rest. Vzz is the tensor's principal value of largest size. A coupling is the size of eQVzz/h, for the isotope's tabulated quadrupole moment Q (Stone, IAEA, INDC(NDS)-0833, 2021). A site's number counts its element's sites in the structure's order.", "Spin–orbit coupling is left out, which can move the gradients at and beside At. In our tests it moved some heavy elements' by next to nothing, and Bi's in Bi₂Se₃ by over half.", "We haven't compared a gradient at At1 and At2 with measurement, so the known error doesn't cover it.", "The remaining notes are on the crystal's structure and ground state.", "Nearly all the compounds of At from which the hull is built are copies of like elements' compounds, so a missing competing phase is likelier than usual.", "Spin–orbit coupling, left out unless a result names it, is strong in At. In our r²SCAN tests it raised four astatides' formation energies by 0.2 eV per At atom, lowered KAtF₄'s by as much, and narrowed the astatides' gaps by up to 0.9 eV.", "The gap in r²SCAN is typically 20 to 30% too narrow, by our tests.", "With spin–orbit coupling a gap in r²SCAN is usually too narrow, so it needn't be nearer the real one than the gap without."], "values": {"sites": {"Na1": {"Vzz_1e21_V_per_m2": -3.71, "asymmetry": 0.0, "Vzz_axis": "along c (towards a neighbouring O)", "isotope": "23Na", "quadrupole_coupling_size_MHz": 9.32, "highest_NQR_line_MHz": 4.66}, "Na2": {"Vzz_1e21_V_per_m2": -1.96, "asymmetry": 0.0, "Vzz_axis": "along c (towards a neighbouring O)", "isotope": "23Na", "quadrupole_coupling_size_MHz": 4.94, "highest_NQR_line_MHz": 2.47}, "Na3": {"Vzz_1e21_V_per_m2": -3.67, "asymmetry": 0.01, "Vzz_axis": "at right angles to c (towards a neighbouring O)", "isotope": "23Na", "quadrupole_coupling_size_MHz": 9.22, "highest_NQR_line_MHz": 4.61}, "O": {"Vzz_1e21_V_per_m2": -0.33, "asymmetry": 0.0, "isotope": "17O", "quadrupole_coupling_size_MHz": 0.207, "highest_NQR_line_MHz": 0.062}, "At1": {"Vzz_1e21_V_per_m2": 2.35, "asymmetry": 0.0}, "At2": {"Vzz_1e21_V_per_m2": 0.48, "asymmetry": 0.0}}}, "structure": {"cell": {"a": 4.719, "c": 25.92}, "sites": [["Na", "2a", 0, 0, 0], ["Na", "4e", 0, 0, 0.178], ["Na", "8g", 0, 0.5, 0.0921], ["O", "4e", 0, 0, 0.0907], ["At", "2b", 0, 0, 0.5], ["At", "4e", 0, 0, 0.3111]], "relaxed_in": "r²SCAN", "starting_structure": "a guess, made by putting other elements into another crystal's structure, with its cell estimated from like compounds, by learned potentials and a fit to DFT's volumes"}, "ground_state": {"method": "r²SCAN", "program": "dft", "energy_above_hull_meV_per_atom": 4, "magnetic_order": "none"}, "run_times": {"this_property": ["r²SCAN single point with electric field gradients (12 atoms, 128 k-points): 24 s on 4 vCPUs (Intel Xeon)."]}}